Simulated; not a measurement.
{"formula": "Rb2KCrI6", "space_group": "R-3", "property": "Bader charges", "method": {"name": "r²SCAN+U+rVV10 (U = 1 eV on Cr), with Bader's analysis of the density", "program": "our DFT code", "known_error": "In our tests on over 100 crystals, our DFT code's and VASP's mean charges of an element differed by 0.01 e in the median, and by about 0.3 e at most, in perchlorates, where our DFT code's match a calculation with all the electrons."}, "notes": ["A Bader charge is not an oxidation state: in a salt it's usually smaller, and in an alloy it also counts how the atoms share the space.", "Our own script averages the atoms' charges, and gives any maximum of the density on a bond between two like atoms of a non-metal or metalloid to those atoms.", "The values leave out spin–orbit coupling.", "The remaining notes are on the crystal's structure and ground state.", "In our tests on five chlorides and bromides, the gap in r²SCAN with a U was up to 1.5 eV too narrow.", "With spin–orbit coupling a gap in r²SCAN+U+rVV10 is usually too narrow, so it needn't be nearer the real one than the gap without.", "r²SCAN+U+rVV10 can choose the wrong magnetic order, or give one to a crystal that really has none."], "values": {"mean_charges_e": {"Rb": 0.85, "K": 0.81, "Cr": 1.29, "I": -0.63}, "mean_basin_volumes_Å3": {"Rb": 32.1, "K": 21.6, "Cr": 11.8, "I": 52.9}}, "structure": {"cell": {"a": 8.696, "c": 19.084}, "sites": [["Rb", "6c", 0, 0, 0.2526], ["K", "3a", 0, 0, 0], ["Cr", "3b", 0, 0, 0.5], ["I", "18f", 0.048, 0.4417, 0.2493]], "relaxed_in": "r²SCAN+U+rVV10 (U = 1 eV on Cr)", "starting_structure": "a calculated one from the Alexandria database"}, "ground_state": {"method": "r²SCAN+U+rVV10", "program": "our DFT code", "energy_above_hull_meV_per_atom": 39, "magnetic_order": "ferromagnetic"}, "notes_on_the_results": {"notes": ["The remaining notes are on the crystal's structure and ground state.", "The spins lie 8.1 Å or more apart and hardly couple, so they would be paramagnetic at all but the lowest temperatures."]}, "run_times": {"this_property": ["Our DFT code, r²SCAN+U+rVV10 single point with Bader charges (10 atoms, 256 k-points, spin-polarised): 53 s on 16 vCPUs (Intel Xeon)."]}}